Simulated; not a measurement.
{"formula": "WO3", "space_group": "P2_1/c", "property": "a dopant's or impurity's charge states, levels and formation energy", "of": {"defect": "interstitial P"}, "series": ["Guests between the atoms in WO3 (P2_1/c)", "P between the atoms in different crystals"], "results": {"r²SCAN": {"method": {"name": "r²SCAN supercell at one k-point, searched from several starting structures in PBEsol, corrected for its size, and set against HSE06's band edges, with the energies of the states that are stable or nearly so from a larger supercell of 160 atoms", "program": "VASP 6.6.1 for the supercells and the alignment of the band edges, and our DFT code for the host's permittivities, gap in HSE06 and competing phases, with our own scripts for the search, the relaxations and the size correction", "known_error": "As it's run here, against 10 measured levels of interstitials (all in Si or Ge), this method was 0.08 eV off on average, or 7% of the gap (18% at worst), where guessing mid-gap is 27% off. Any that it didn't find in the gap (2) count as at its edge. That passed our mark. The tests of the method as it's run here weren't blind: the calculation, and our rules for which values count, were refined after results on those cases had been seen, though nothing was fitted to them. Formation energies were checked only for 8 interstitial 3d metals in Si, and were 0.43 eV (16%) from measured ones on average, and mostly too low.", "formation_energies": "They are VASP's, all lowered by 0.10 eV, which is our DFT code's difference from it on single points at a charge of +5, each with its own elements. That is because VASP's PAW files here are lighter."}, "values": {"host_band_gap_in_HSE06_eV": 3.1, "stable_charges": [5, 3, 2], "further_charges_may_be_stable": true, "transition_levels": [{"charges": "+5/+3", "above_valence_band_eV": 2.53, "below_conduction_band_eV": 0.57}, {"charges": "+3/+2", "above_valence_band_eV": null, "below_conduction_band_eV": null}], "formation_energy_with_fermi_level_at_valence_band_top_eV": {"+5": -10.63, "+3": -5.56, "+2": null}, "formation_energy_with_fermi_level_in_mid_gap_eV": -2.86, "growth_for_these_energies": {"favours_the_defect": "most", "chemical_potentials_from_elements_at_0_K_eV": {"P": -2.79}, "in_equilibrium_with": ["solid W₉O₂₆ (structure by analogy)", "solid W₇O₁₇(PO₄)₂ from the Materials Project"]}}, "bader_charges": {"method": "Bader's partition of r²SCAN's density in our DFT code, on VASP's structures and spins, in units of e. They are usually much smaller than formal charges.", "by_the_cell's_charge": {"+5": {"guest": 3.9, "nearest_neighbours": [{"element": "O", "count": 4, "mean_charge": -1.41, "in_the_perfect_crystal": -1.06}]}, "+3": {"guest": 2.36, "nearest_neighbours": [{"element": "O", "count": 3, "mean_charge": -1.39, "in_the_perfect_crystal": -1.08}]}}}, "second_code": {"method": "Our DFT code repeated the stable states in r²SCAN as single points on VASP's structures and spins, with its own PAW files and its own energies of the elements. It then searched each for a lower electronic state, with the spin free and the atoms held. The structures, the band edges, any change in a larger supercell and any hydrogen-like estimate are taken from the first calculation, so those aren't checked.", "formation_energy_from_the_elements_in_mid_gap": {"VASP_eV": -5.55, "dft_eV": -5.65, "difference_as_percent": -1.8}, "search_by_charge": {"+5": "It found no state more than 0.05 eV lower.", "+3": "It found no state more than 0.05 eV lower."}}}, "HSE06": {"method": {"name": "HSE06 supercell at one k-point, with the atoms relaxed from where r²SCAN left them after a search in PBEsol, and corrected for its size, with r²SCAN's changes of energy in a larger supercell of 160 atoms", "program": "Our DFT code, after the semilocal runs in VASP 6.6.1, with our own scripts for the search, the relaxations and the size correction", "known_error": "As it's run here, against 9 measured levels of interstitials (all in Si or Ge), this method was 0.13 eV off on average, or 12% of the gap (28% at worst), where guessing mid-gap is 26% off. Any that it didn't find in the gap (2) count as at its edge. That missed our pass mark, since it lacked over a fifth of the levels. It gave no value for 1 more. The tests of the method as it's run here weren't blind: the calculation, and our rules for which values count, were refined after results on those cases had been seen, though nothing was fitted to them."}, "values": {"host_band_gap_eV": 3.17, "stable_charges": null, "transition_levels": [{"charges": "+5/+3", "above_valence_band_eV": null, "below_conduction_band_eV": null}, {"charges": "+3/+2", "above_valence_band_eV": null, "below_conduction_band_eV": null}, {"charges": "+2/+1", "above_valence_band_eV": null, "below_conduction_band_eV": null}, {"charges": "+1/0", "above_valence_band_eV": null, "below_conduction_band_eV": null}]}}, "DD-RSH-CAM": {"method": {"name": "DD-RSH-CAM supercell at one k-point, with the atoms relaxed from where r²SCAN left them after a search in PBEsol, and corrected for its size, with r²SCAN's changes of energy in a larger supercell of 160 atoms", "program": "Our DFT code, after the semilocal runs in VASP 6.6.1, with our own scripts for the search, the relaxations and the size correction", "known_error": "As it's run here, against 9 measured levels of interstitials (all in Si or Ge), this method was 0.23 eV off on average, or 20% of the gap (54% at worst), and mostly too high, where guessing mid-gap is 26% off. Any that it didn't find in the gap (2) count as at its edge. That missed our pass mark, since it lacked over a fifth of the levels. It gave no value for 1 more. The tests of the method as it's run here weren't blind: the calculation, and our rules for which values count, were refined after results on those cases had been seen, though nothing was fitted to them."}, "values": {"host_band_gap_eV": 3.86, "stable_charges": null, "transition_levels": [{"charges": "+5/+3", "above_valence_band_eV": null, "below_conduction_band_eV": null}, {"charges": "+3/+2", "above_valence_band_eV": null, "below_conduction_band_eV": null}, {"charges": "+2/+1", "above_valence_band_eV": null, "below_conduction_band_eV": null}, {"charges": "+1/0", "above_valence_band_eV": null, "below_conduction_band_eV": null}]}}}, "agreement": "This defect has settled charges or levels only in r²SCAN, so no other functional confirms them.", "formation_energy_from_the_elements_in_mid_gap": {"about": "The guest comes from its element at 0 K, and any atom that it replaces returns to its own, so no compound limits their chemical potentials. The Fermi level is in the middle of HSE06's gap, and each method has its own lowest charge there. The elements have r²SCAN's structures and magnetic orders in each method, but for weak moments and moves worth under 0.05 eV, and any change that r²SCAN found in a larger supercell is added in each. Unless it's noted otherwise, the r²SCAN and rev-vdW-DF2 values are VASP's, shifted by our DFT code's difference from it on single points in r²SCAN. The HSE06 value comes from the same code and supercells as its levels, with no dispersion forces. The rev-vdW-DF2 value comes from single points in VASP on r²SCAN's structures and spins, at each charge within 0.5 eV of the lowest in r²SCAN. HSE06's and rev-vdW-DF2's formation energies haven't been checked against measurements.", "r²SCAN": {"program": "VASP, shifted towards our DFT code", "charge": 5, "energy_eV": -5.65}, "HSE06": {"program": "our DFT code", "charge": 5, "energy_eV": -5.55, "by_charge_with_fermi_level_at_valence_band_top_eV": {"+5": -13.46}}, "rev-vdW-DF2": {"program": "VASP, shifted towards our DFT code", "charge": 5, "energy_eV": -5.43}, "agreement": {"on_the_sign": "they agree", "spread_eV": 0.22, "spread_as_percent_of_the_mean_size": 4}}, "explaining_quantities": {"about": "These are for the first supercell, and the charges that came out stable, except those whose energy is only an estimate. Each functional relaxes from the last one's structure, and stops once it's predicted to gain under 8 meV more (16 in r²SCAN, after its first step), so distances may be a few hundredths of an Å off its own minimum, or still the last one's. One k-point can split bonds that should be equal, by as much as 6% for a soft centre in a narrow gap, and so a splitting of that size doesn't show a real distortion. A guest's move off its site may be false too. Orbitals are Kohn–Sham ones at the supercell's one k-point, which misses the band edges, and count from that functional's own valence-band top with no correction for the cell's charge, so they aren't transition levels. The nearest atoms needn't all be bonded.", "host_band_edges_on_r²SCAN's_structure_with_the_mean_potentials_aligned": {"r²SCAN": {"valence_band_top_eV": 0.0, "conduction_band_bottom_eV": 2.1}, "HSE06": {"valence_band_top_eV": -0.67, "conduction_band_bottom_eV": 2.43}}, "host_static_permittivity_in_r²SCAN_principal_values": [10.3, 37.6, 60.6], "r²SCAN": {"moments_and_shares": "within VASP's atomic spheres", "by_charge": {"+5": {"nearest_atoms_Å": {"O": [1.51, 1.52, 1.57, 1.6]}, "largest_move_of_a_host_atom_Å": 1.63, "the_cell's_moment_μB": 0, "highest_filled_orbital": {"eV": 0.11, "percent_on_the_guest": 0}, "lowest_empty_orbital": {"eV": 2.39, "percent_on_the_guest": 0}}, "+3": {"nearest_atoms_Å": {"O": [1.65, 1.67, 1.67, 2.6]}, "largest_move_of_a_host_atom_Å": 0.4, "the_cell's_moment_μB": 0, "highest_filled_orbital": {"eV": 0.73, "percent_on_the_guest": 36}, "lowest_empty_orbital": {"eV": 2.09, "percent_on_the_guest": 0}}}}, "HSE06": {"moments_and_shares": "Hirshfeld's and Voronoi's, in our DFT code", "by_charge": {"+5": {"is_settled": false, "nearest_atoms_Å": {"O": [1.51, 1.52, 1.56, 1.6]}, "largest_move_of_a_host_atom_Å": 1.63, "the_cell's_moment_μB": 0, "highest_filled_orbital": {"eV": 0.06, "percent_on_the_guest": 0}, "lowest_empty_orbital": {"eV": 3.45, "percent_on_the_guest": 0}}, "+3": {"is_settled": false, "nearest_atoms_Å": {"O": [1.66, 1.67, 1.67, 2.59]}, "largest_move_of_a_host_atom_Å": 0.4, "the_cell's_moment_μB": 0, "highest_filled_orbital": {"eV": 0.77, "percent_on_the_guest": 44}, "lowest_empty_orbital": {"eV": 3.14, "percent_on_the_guest": 0}}}}, "DD-RSH-CAM": {"moments_and_shares": "Hirshfeld's and Voronoi's, in our DFT code", "by_charge": {"+5": {"is_settled": false, "nearest_atoms_Å": {"O": [1.5, 1.51, 1.55, 1.58]}, "largest_move_of_a_host_atom_Å": 1.65, "the_cell's_moment_μB": 0, "highest_filled_orbital": {"eV": -0.05, "percent_on_the_guest": 0}, "lowest_empty_orbital": {"eV": 4.21, "percent_on_the_guest": 0}}, "+3": {"is_settled": false, "nearest_atoms_Å": {"O": [1.64, 1.64, 1.65, 2.63]}, "largest_move_of_a_host_atom_Å": 0.41, "the_cell's_moment_μB": 0, "highest_filled_orbital": {"eV": 0.96, "percent_on_the_guest": 50}, "lowest_empty_orbital": {"eV": 3.84, "percent_on_the_guest": 0}}, "+2": {"is_settled": false, "nearest_atoms_Å": {"O": [1.61, 1.62, 1.67, 2.7]}, "largest_move_of_a_host_atom_Å": 0.46, "the_cell's_moment_μB": 1, "moment_on_the_guest_μB": 0.0, "highest_filled_orbital": {"eV": 2.62, "percent_on_the_guest": 0}, "lowest_empty_orbital": {"eV": 4.12, "percent_on_the_guest": 0}}}}}, "structure": {"host": {"relaxed_in": "r²SCAN", "relaxed_by": "our DFT code", "cell": {"a": 5.285, "b": 5.195, "c": 7.74, "beta": 91.36}, "sites": [["W", "4e", 0.2458, 0.2352, 0.2141], ["O", "4e", 0.0393, 0.5369, 0.2825], ["O", "4e", 0.2482, 0.1853, 0.494], ["O", "4e", 0.469, 0.5314, 0.7175]], "starting_structure": "a calculated one from the Materials Project"}, "defect_in_r²SCAN": {"supercell_vectors_Å": [[0.0, -10.39, 0.0], [10.571, 0.0, 0.012], [5.093, -5.195, 7.743]], "the_16_nearest_atoms_from_the_guest_by_charge_Å": {"+5": [["O", 1.18, -0.04, -0.94], ["O", -1.24, -0.64, -0.6], ["O", -0.41, 1.45, 0.44], ["O", 0.48, -0.47, 1.45], ["W", -0.65, 1.32, 2.37], ["O", -2.02, 0.1, 2.15], ["W", 2.37, -1.62, -1.34], ["O", 2.52, -1.97, 0.37], ["O", 0.85, -2.61, -1.7], ["O", 0.9, 2.63, -2.01], ["W", 2.05, -1.48, 2.44], ["O", -0.35, 0.52, -3.48], ["W", -3.0, -1.45, -1.19], ["O", 1.02, 2.21, 2.64], ["O", -1.86, 2.4, -2.17], ["O", 3.21, 0.02, 2.02]], "+3": [["O", 1.22, 0.73, 0.83], ["O", -0.63, -1.11, 1.07], ["O", -1.08, 1.14, 0.58], ["O", -2.4, -0.55, -0.85], ["O", 0.32, -2.63, -0.9], ["O", -0.84, 0.93, -2.55], ["W", 0.36, 2.67, 0.91], ["W", -2.55, -0.2, 1.29], ["O", 1.86, -1.81, 1.25], ["O", 0.43, 2.81, -0.83], ["W", 0.22, -3.01, 0.81], ["O", 3.0, -0.51, -0.79], ["W", 2.94, -0.37, 1.34], ["O", 1.79, 1.22, -2.55], ["W", -2.32, -0.11, -2.57], ["O", 0.14, 2.05, 2.89]]}}}, "notes": {"on all the methods": ["Charges from +5 to −3 were calculated, in a supercell of 64 atoms whose images lie 10.4 Å apart. There, at one mean-value k-point, away from Γ, VASP relaxed 75 defect structures with PBEsol, and then, with r²SCAN, the best at each charge that the defect held. A relaxation stops, often at its first step in the second functional, once it is predicted to gain under 4 meV more in the first or 8 meV in the second (16 after its first step), and that gain is counted. One that runs out of steps may have up to 50 meV left. The size correction (after Kumagai and Oba) uses a static permittivity of 10 to 61 by axis. Of the structures in PBEsol, 24 began from random places, at charges of +5 and +3. Where PBEsol left other forms near the best there, the lowest few were relaxed in r²SCAN too. Last, three in PBEsol began from the best structure of a nearby charge. That stage found no clearly lower state that is counted. Since the first supercell's size can decide between close structures, two more of them, at charges of +5 and +3, were relaxed in r²SCAN in a larger one too. For the charge +5 such a structure lies 0.19 eV (6% of HSE06's gap) below the earlier choice there, and 0.39 eV above it in the first supercell. It takes that one's place in both cells. For the charge +3 such a structure lies 0.38 eV (12% of HSE06's gap) below the earlier choice there, and 0.11 eV above it in the first supercell. It takes that one's place in both cells. A structure that was replaced didn't go on to the hybrids, in which it could be the lower.", "Only its likeliest places and some random ones were calculated, so a lower one may have been missed.", "A guest that takes a host atom's site, and leaves that atom between the others, can count as this defect too, but the search often misses such forms. The values aren't compared with those of the two as separate defects, which may cost less.", "Only the nearest neighbours are listed, so longer bonds may be left out.", "Every value leaves out spin–orbit coupling, which in r²SCAN narrows the host's gap by 0.05 eV (2%).", "The host was relaxed with its symmetry kept. On a coarser k-mesh that both codes took, VASP's gap with the supercell's PAW files differs from our DFT code's in HSE06 by −0.182 eV (−5.9%), and in DD-RSH-CAM by −0.275 eV (−7.0%). The conduction-band bottom is set by our DFT code's gap, so depths below it from VASP's cells would change by as much against VASP's own.", "DD-RSH-CAM's share of exact exchange comes from the electronic permittivity in r²SCAN, and wasn't made self-consistent. Fitted to the screening in the random-phase approximation on r²SCAN's bands, its inverse range is 1.33 Å⁻¹.", "The search can still miss a lower structure. In 91 settled defects of a random sample, twelve further random starting structures at each charge that they held lowered the least energy at some Fermi level by over 0.1 eV in 11, in r²SCAN's first supercell. The median of those falls was 0.4 eV (17% of the gap), and the largest 1.9 eV. Counting unstable charges too, 27 of 424 states fell by over 0.1 eV. This record's values include no such further random structures.", "To scale any error here, 0.1 eV is 3.2% of this crystal's gap in HSE06. The tests and other runs of ours that the methods' notes cite mostly used earlier builds of the programs."], "on r²SCAN": ["Aligned by the mean electrostatic potential, HSE06's valence-band top lies 0.67 eV below r²SCAN's, and its conduction-band bottom 0.33 eV above r²SCAN's, whose gap is 2.10 eV with the supercell's settings. Unless it is said below, a deep level stays put while those edges move, so its depth changes by that edge's shift.", "With r²SCAN, VASP also relaxed the states that are stable or nearly so in a larger supercell, of 160 atoms whose images lie 13.9 Å apart, and corrected them likewise. That changed their energies by +0.01 eV at +5, +0.32 eV at +4 and −0.29 eV at +3. The results include those changes, while the structures are the first cell's. Any other charge takes the change of the nearest one that was repeated, or of that one's earlier structure where the larger cell chose another. Counting from the valence-band top, and with the structures that the larger cell chose, the first cell alone gave (+5/+3) unsettled at 2.68 eV; (+3/+2) not settled; (+2/+1) not settled; (+1/0) not settled.", "The level (+5/+3) is where those two charges cross, but the charge +4 may be stable between them, since its electron might trap itself in so polar a crystal, and no distortion that would trap it was calculated. The charge of +3 may not be stable at all, since the state at a charge of +4 may lie lower. The level (+3/+2) isn't settled: at a charge of +2, the search for a trapped electron found, as its lowest, one that has at most a quarter of its orbital on any one atom, and whose depth this method can't give. Such a carrier can still be a small polaron that one atom shares with its neighbours. By r²SCAN or r²SCAN+rVV10, with the self-interaction taken out, most that we examined had over two thirds of their orbital on seven atoms. It isn't known whether the defect can turn negative.", "At a charge of +3, it has 3 O at 1.66 Å. At a charge of +5, it has 4 O at 1.51 to 1.60 Å, and one W atom has moved 1.6 Å away from it.", "From its element at 0 K, whatever else that would form, it costs 2.79 eV less.", "At a charge of +5 the correction for the cell's size is 1.1 eV. It takes the charge as a point, and hasn't been tested here at so high a charge, so what rests on that state is less sure than usual.", "These further numbers aren't settled. By r²SCAN's own states, at +5, +4 and +3, (+5/+4) lies 0.44 eV inside the conduction band. At a charge of +2 the search for a trapped electron found one that is bound by 0.52 eV, but only 20% of it lies on its leading atom. The distortion that traps the electron costs 1.12 eV, so that its light would peak at 1.47 eV.", "Whether a charge more negative than +2 is stable isn't known, since that turns on an energy that this method can't give.", "These numbers aren't settled, and are only for information. With the Fermi level at the valence-band top, the formation energy came out at −2.56 eV or less at a charge of +2, 0.49 eV or less at +1 and 3.58 eV or less at 0. A bound isn't a run's energy, but that of the next charge with a weakly bound carrier added.", "O₂ is taken as no richer than at 1000 K and 1 bar, and all else is at 0 K. With the Fermi level less than 2.13 eV above the valence-band top its energy is below zero, so it would form until it had pushed the Fermi level back.", "In such a compound of W, HSE06's gap may be too wide as well as too narrow, and the levels' depths err with it. The edges' error also passes into the formation energies of charged states, and of those with a shallow or localised carrier.", "The chemical potentials rest on energies at 0 K in r²SCAN, by our DFT code, of the elements, the host and any competing phases, each relaxed within its symmetry and searched for lower magnetic states in small cells. Those phases were picked from lists of known and predicted crystals by earlier calculations and learned potentials' estimates, so one may have been missed. Unmeasured cells that seem to be only the host with a little of the guest weren't counted.", "The potentials depend on a compound of which our lists have no measured structure. If it isn't really so stable, the defect would usually cost less."], "on HSE06": ["Our DFT code then relaxed the perfect cell and four of the defect's structures in HSE06, on the same lattice. The perfect cell's atoms moved by up to 0.07 Å, which gained 0.30 eV, and the defect's structures were given the same moves beforehand. The valence-band top and the gap of 3.17 eV are HSE06's by our DFT code for the crystal's own cell, whose atoms were relaxed likewise, but on a k-mesh and with its symmetry kept. That widened the gap by 0.06 eV.", "At each structure's end our DFT code searched for a lower electronic state, with the net spin free. The atoms were held in that search, so it can miss a state that is lower only once they have moved. For the states that count it found none more than 0.03 eV lower.", "With r²SCAN, VASP also relaxed the states that are stable or nearly so in a larger supercell, of 160 atoms whose images lie 13.9 Å apart, and corrected them likewise. That changed their energies by +0.01 eV at +5, +0.32 eV at +4 and −0.29 eV at +3. HSE06 wasn't run in that cell, and its energies at those charges are given the same changes. Any other charge takes the change of the nearest one that was repeated, or of that one's earlier structure where the larger cell chose another.", "As the Fermi level rises through the gap, the defect's charge seems to go from +5 to +3, then +2, then +1, then 0. (+5/+3) isn't settled: at a charge of +4, its electron might trap itself in so polar a crystal, and no distortion that would trap it was calculated. Whatever that state's energy, the charges +5 and +3 cross 2.54 eV above the valence-band top and 0.62 eV below the conduction-band bottom. The charge of +3 may not be stable at all, since the state at a charge of +4 may lie lower. (+3/+2) isn't settled: at a charge of +2, the search for a trapped electron found, as its lowest, one that has at most a quarter of its orbital on any one atom, and whose depth this method can't give. Such a carrier can still be a small polaron that one atom shares with its neighbours. By r²SCAN or r²SCAN+rVV10, with the self-interaction taken out, most that we examined had over two thirds of their orbital on seven atoms. (+2/+1) isn't settled: at a charge of +2, the search for a trapped electron found, as its lowest, one that has at most a quarter of its orbital on any one atom, and whose depth this method can't give. (+1/0) isn't settled: at a charge of +1, a further electron may well be held like the one before it, but this method can't show by how much. It isn't known whether the defect can turn negative.", "Counting from the valence-band top, the study from r²SCAN's energies, in HSE06's gap of 3.10 eV on r²SCAN's structure, has (+5/+3) unsettled at 2.53 eV; (+3/+2) not settled; (+2/+1) not settled; (+1/0) not settled. Not all of that study's levels are settled.", "At a charge of +3, it has 3 O at 1.66 Å. At a charge of +5, it has 4 O at 1.51 to 1.60 Å, and one W atom has moved 1.6 Å away from it.", "The defect's own relaxation in HSE06 gained 0.24 eV at +5, 0.17 eV at +4, 0.08 eV at +3 and 0.28 eV at +2.", "At a charge of +5 the correction for the cell's size is −0.7 eV. It takes the charge as a point, and hasn't been tested here at so high a charge, so what rests on that state is less sure than usual.", "These further numbers aren't settled. By HSE06's own states, at +5, +4, +3 and +2, (+3/+2) lies 0.13 eV inside the conduction band, and (+5/+4) lies 0.45 eV inside the conduction band.", "In such a compound of W, HSE06's gap may be too wide as well as too narrow, and the levels' depths err with it."], "on DD-RSH-CAM": ["Our DFT code then relaxed the perfect cell and four of the defect's structures in DD-RSH-CAM, on the same lattice. The perfect cell's atoms moved by up to 0.16 Å, which gained 1.24 eV, and the defect's structures were given the same moves beforehand. The valence-band top and the gap of 3.86 eV are DD-RSH-CAM's by our DFT code for the crystal's own cell, whose atoms were relaxed likewise, but on a k-mesh and with its symmetry kept. That narrowed the gap by 0.04 eV. DD-RSH-CAM's share of exact exchange falls from 100% at short range to 19% at long range, which is the inverse of the crystal's electronic permittivity, and is half way between at 0.4 Å. Where a band edge is made of d levels whose shell isn't full, DD-RSH-CAM's gap can be far too wide: by 1 to 3 eV in the monoxides from MnO to NiO (Liu et al., 2020, J. Phys.: Condens. Matter 32, 015502). In our tests it is 0.7 eV too wide in TiO₂, whose shell is empty, and in LiCoO₂, whose cobalt has no moment, it is 6.5 eV where HSE06 gives 4.2.", "A carrier that is widely spread in r²SCAN isn't shown to be localised in the hybrid. Such an electron's level is less sure.", "At each structure's end our DFT code searched for a lower electronic state, with the net spin free. The atoms were held in that search, so it can miss a state that is lower only once they have moved. For the states that count it found none more than 0.03 eV lower.", "With r²SCAN, VASP also relaxed the states that are stable or nearly so in a larger supercell, of 160 atoms whose images lie 13.9 Å apart, and corrected them likewise. That changed their energies by +0.01 eV at +5, +0.32 eV at +4 and −0.29 eV at +3. DD-RSH-CAM wasn't run in that cell, and its energies at those charges are given the same changes. Any other charge takes the change of the nearest one that was repeated, or of that one's earlier structure where the larger cell chose another.", "As the Fermi level rises through the gap, the defect's charge seems to go from +5 to +3, then +2, then +1, then 0. (+5/+3) isn't settled: at a charge of +4, its electron might trap itself in so polar a crystal, and no distortion that would trap it was calculated. Whatever that state's energy, the charges +5 and +3 cross 3.15 eV above the valence-band top and 0.71 eV below the conduction-band bottom. The charge of +3 may not be stable at all, since the state at a charge of +4 may lie lower. (+3/+2) isn't settled, and came out 3.72 eV above the valence-band top and 0.14 eV below the conduction-band bottom. (+2/+1) isn't settled: at a charge of +1, a further electron may well be held like the one before it, but this method can't show by how much. (+1/0) isn't settled: at a charge of +1, a further electron may well be held like the one before it, but this method can't show by how much. It isn't known whether the defect can turn negative.", "Counting from the valence-band top, the study from r²SCAN's energies, in HSE06's gap of 3.1 eV, has (+5/+3) unsettled at 2.53 eV; (+3/+2) not settled; (+2/+1) not settled; (+1/0) not settled. Not all of that study's levels are settled.", "At a charge of +2, with one unpaired electron and 70% of the atoms' spin on four W, it has 3 O at 1.61 to 1.67 Å. At a charge of +3, it has 3 O at 1.64 Å. At a charge of +5, it has 4 O at 1.50 to 1.58 Å, and one W atom has moved 1.6 Å away from it.", "The defect's own relaxation in DD-RSH-CAM gained 1.46 eV at +5, 0.68 eV at +4, 0.42 eV at +3 and 0.53 eV at +2. At a charge of +2 the hybrid started from a structure that may spread the electron too far in so polar a crystal, so its level may be deeper.", "At a charge of +5 the correction for the cell's size is −0.8 eV. It takes the charge as a point, and hasn't been tested here at so high a charge, so what rests on that state is less sure than usual.", "These further numbers aren't settled. By DD-RSH-CAM's own states, at +5, +4, +3 and +2, (+5/+4) lies 0.23 eV inside the conduction band."]}, "run_times": ["HSE06 single point, with a search for lower states, in our DFT code (64 atoms): 390 s on 8 vCPUs (AMD EPYC).", "HSE06 relaxation, with a search for lower states, in our DFT code, 5 runs (64 to 65 atoms): 168 to 1,242 s each on 8 vCPUs (AMD EPYC, Intel Xeon).", "HSE06 band edges of the host in our DFT code (16 atoms): 20 s on 16 vCPUs (AMD EPYC).", "HSE06 relaxation of the host's own cell in our DFT code (16 atoms): 77 s on 8 vCPUs (AMD EPYC).", "HSE06 band edges of the host in our DFT code (16 atoms): 58 s on 8 vCPUs (Intel Xeon).", "DD-RSH-CAM single point, with a search for lower states, in our DFT code (64 atoms): 540 s on 8 vCPUs (AMD EPYC).", "DD-RSH-CAM relaxation, with a search for lower states, in our DFT code, 5 runs (64 to 65 atoms): 377 to 2,564 s each on 8 vCPUs (AMD EPYC, Intel Xeon).", "DD-RSH-CAM band edges of the host in our DFT code (16 atoms): 30 s on 16 vCPUs (AMD EPYC).", "DD-RSH-CAM relaxation of the host's own cell in our DFT code (16 atoms): 395 s on 8 vCPUs (Intel Xeon).", "DD-RSH-CAM band edges of the host in our DFT code (16 atoms): 154 s on 8 vCPUs (Intel Xeon).", "HSE06 single point of a reference in our DFT code (4 atoms): 20 s on 8 vCPUs (AMD EPYC).", "r²SCAN single point, with a search for lower states, in our DFT code, 3 runs (64 to 65 atoms): 47 to 164 s each on 8 vCPUs (AMD EPYC, Intel Xeon).", "r²SCAN single point of a reference in our DFT code (4 atoms): 3 s on 8 vCPUs (AMD EPYC)."]}